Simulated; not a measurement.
{"property": "adsorption energy", "adsorbate": "C2H6", "adsorbate_name": "ethane", "adsorbate_formula": "C2H6", "surface": "bare Pt(111)", "series": ["Adsorption of ethyl compounds, EtX, on bare Pt(111), changing the head group X", "Adsorption of C2H6 on the close-packed faces of bare metals, changing the metal"], "definition": "The energy of the slab with one adsorbate, less those of the relaxed clean slab and the free adsorbate, so that a negative one means binding. It has no zero-point, thermal or spin–orbit term.", "method": "Plane-wave PAW DFT, with a dipole correction and Gaussian smearing of 0.2 eV, extrapolated to none. r²SCAN+rVV10 relaxed the slabs at a cutoff of 570 eV with a Γ-centred 3×3 mesh. rev-vdW-DF2 and vdW-DF2 each relaxed the lowest structure and its references again, with no search of its own (so a looser form may be lower in it) and with the slab scaled to its own lattice, at 510 eV (570 for vdW-DF2). The free adsorbate is in a box, at Γ with 0.01 eV of smearing. The DFT code's cutoffs are the middle of a smooth edge, and its single points have its search for lower electronic states. The slab's runs have no spin.", "slab": "The slab was cut from the bulk crystal, with 4 atomic layers. The lowest 2 are held at the bulk's places. Its cell has 64 Pt, and one adsorbate on one side, which is 0.94 per nm².", "search": "The learned potential PET-MAD with D3 and another learned potential proposed poses from 240 starts and 48 further moves. DFT took a few steps in 10 trials, and went on to relax 4. The search was for the whole molecule, and didn't look for its reactions, whose products may lie much lower. Starts were put in contact, so a barrier may lie between the gas and a structure here.", "known_errors": "Against 16 measured energies of NH₃ and small organic molecules on Cu, Ag, Au and Pt, r²SCAN+rVV10 failed our check. It missed them by 0.22 eV on average (31% of their mean), always binding too strongly, and changes between like cases by 0.22 eV (42%). The other methods' errors in the energies were 11% in rev-vdW-DF2, 34% in vdW-DF2 and 55% in RPBE (4 cases). Against the RPA on its own structures, on Cu, Ru, Mo and TiN, r²SCAN+rVV10 bound molecules more strongly by 0.42 eV on average (44%, in 38 cases), and atoms and radicals by 0.45 eV (12%, in 17). rev-vdW-DF2 did so by 21% and 13%. In 70 random cases, two searches that were at least as thorough as this one differed by over 0.05 eV in five (by up to 1.2 eV, or about 50%), and in a sixth only one of them found a minimum with the molecule whole. So a lower structure is missed in a few per cent or more. In 25 cases, 1.3 to 2 times the area moved the energy by 0.02 eV on average (1%), and 0.19 at most. On ten metallic faces two more held layers moved CO's and O's energies by 0.06 eV on average (2%), and by 0.13 at most.", "notes": ["The energies here count from the unsheared slab, with the crystal's own stacking."], "adsorption_energy_eV": {"r²SCAN+rVV10": -0.38, "rev-vdW-DF2": -0.29, "vdW-DF2": -0.25}, "agreement": "The 3 functionals agree on the sign. They span 0.13 eV, or 34% of r²SCAN+rVV10's value.", "in_r²SCAN+rVV10": {"geometry": {"about": "A bond here is a distance within 0.4 Å of the sum of two covalent radii, or 0.3 Å with H, and a partial one within about 0.7 Å.", "binding": "Its H is near enough to the surface's Pt for a long or partial bond.", "bonds_to_the_surface": {"adsorbate H (which had bonds to 1 C) to surface Pt": {"ang": [2.36], "bond_index_ICOBI": [0.03]}}, "height_of_its_lowest_C_over_the_outermost_Pt_ang": 3.24, "its_most_changed_bonds_free_and_adsorbed_ang": {"C–H": [[1.091, 1.106], [1.091, 1.105], [1.091, 1.092], [1.091, 1.092]], "C–C": [[1.522, 1.517]]}, "largest_move_in_the_slab_but_for_H_ang": {"Pt": 0.01}, "shortest_distance_to_its_periodic_images_ang": 8.01}, "parts_of_the_energy_eV": {"straining_the_slab": 0.0, "straining_the_adsorbate": 0.01, "joining_the_two_in_those_shapes": -0.39}, "rVV10's_term_within_the_whole_eV": -0.24, "bader_charges_e": {"net_on_the_adsorbate's_atoms": 0.02, "at_its_closest_bonds_before_and_after": {"adsorbate H (which had bonds to 1 C)": [-0.02, -0.02], "surface Pt": [-0.05, -0.04]}}, "dipole_of_the_free_adsorbate_debye": 0.0, "work_function_clean_and_covered_eV": [5.82, 5.5], "d_band_centre_of_the_clean_site_from_the_fermi_level_eV": {"Pt": -2.36}, "structure": {"about": "In Å, from the slab's nearest atom, with z along the outward normal.", "cell_ang": [[11.102, 0.0, 0.0], [-5.551, 9.615, 0.0], [0.0, 0.0, 28.0]], "adsorbate": ["C -0.80 -1.95 3.24", "C -0.53 -0.45 3.25", "H 0.13 -2.52 3.18", "H -1.42 -2.23 2.37", "H -1.35 -2.26 4.13", "H 0.05 -0.15 2.36", "H 0.06 -0.15 4.12", "H -1.46 0.13 3.23"], "nearest_atoms_of_the_slab": ["Pt 0.00 0.00 0.00", "Pt -1.40 -2.41 0.00", "Pt 1.39 -2.41 -0.01", "Pt -2.79 0.00 -0.01", "Pt 2.78 -0.01 0.00", "Pt -4.17 -2.41 0.00", "Pt 1.39 2.40 0.00", "Pt -1.39 2.40 0.00", "Pt -2.78 -4.82 0.00", "Pt 0.00 -4.82 0.00"]}}, "as_the_other_functionals_relaxed_it": {"rev-vdW-DF2": {"lattice_longer_by_percent": 0.7, "binding": "No atom of it is within bonding distance of the surface, and it has no ordinary hydrogen bond.", "distance_from_its_H_to_Pt_ang": 2.44}, "vdW-DF2": {"lattice_longer_by_percent": 4.9, "binding": "No atom of it is within bonding distance of the surface, and it has no ordinary hydrogen bond.", "distance_from_its_H_to_Pt_ang": 2.73}}, "orbital_levels_from_the_vacuum_eV": {"about": "An empty level within 1.2 eV of the vacuum is left out.", "r²SCAN+rVV10": {"free_adsorbate": {"highest_filled": -8.42}}}, "runs_below": "They are those on the slab with its adsorbate, and any that ran out of memory. The references' had like inputs, and are left out with their warnings. The first steps were stopped after six on purpose, which the DFT code can call a failure.", "run_times": ["relaxations with a learned potential, and not DFT (72 atoms): 14 s on one shared H100.", "search for poses with the learned potential PET-MAD-S 1.6.0 and D3 (72 atoms): 807 s on 16 vCPUs (Intel Xeon).", "r²SCAN+rVV10 first steps from several poses in the DFT code, 3 runs (72 atoms): 925 to 5,424 s each on 8 vCPUs (AMD EPYC, Intel Xeon).", "r²SCAN+rVV10 relaxation, 4 runs (72 atoms): 129 to 537 s each on 8 vCPUs (AMD EPYC).", "r²SCAN+rVV10 single point, 2 runs (72 atoms): 735 to 1,137 s each on 8 vCPUs (AMD EPYC, Intel Xeon).", "rev-vdW-DF2 relaxation (72 atoms): 453 s on 8 vCPUs (AMD EPYC).", "rev-vdW-DF2 single point (72 atoms): 143 s on 8 vCPUs (AMD EPYC).", "vdW-DF2 relaxation (72 atoms): 863 s on 8 vCPUs (AMD EPYC).", "vdW-DF2 single point (72 atoms): 97 s on 16 vCPUs (Intel Xeon)."]}